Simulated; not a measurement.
{"material": "amorphous SiO₂/largely crystalline HfO₂ with an oxide layer of 75% La and 25% B", "family": "dipole layers between amorphous silica and largely crystalline hafnia", "design": {"dopant": "B", "codopant": "La", "share": 75}, "added_cations_1e14_per_cm2": {"B": 1.81, "La": 5.44}, "method": "Learned potentials made this structure. NEP89 quenched the two films, and PET-MAD relaxed them, and then, with every mass set to 25 u, melted the middle of the stack at 5000 K, held it at 3200 K for 4.5 ps, cooled it to 1400 K in 9 ps and then to 100 K, and relaxed it. r²SCAN at 500 eV (PAW, Γ point, dipole correction) then relaxed it for up to 12 steps, towards 0.12 eV/Å. Atoms tagged 0 stayed where the potentials put them, and those tagged 2 moved as one body. The undoped stacks' and crystalline oxides' values were calculated beforehand in the DFT code, with the same PAW files. A threshold shift is the vacuum step of a blank, which is the same stack with a layer of HfO₂, less this stack's.", "check_against_measurements": "This method missed its check: for six elements, differences between mean shifts were 0.32 V off, where 0.25 was allowed and predicting no change gives 0.44. That supports a large change's direction, and not its size. The other quantities are unchecked.", "limits": "There is no silicon channel, gate metal or fixed charge, and the layer was put at the interface by hand. The potentials have no explicit long-range electrostatics. PET-MAD's energies favour large dipoles more than r²SCAN's do, so it probably exaggerates differences between layers. The slab's free faces can set its gap. The melt's height is fixed by an assumed volume for each oxide, which the added thickness mostly repeats.", "note": "This is one small glass. Its step scatters from glass to glass by 0.6 to 1.2 V, depending on the layer, so only the mean of many is a prediction. A state's shares are as the DFT code divides it among the atoms, and another division would give other shares.", "zero_of_the_shifts": "The blank only adds HfO₂ to HfO₂, which should shift nothing, yet its vacuum step lies 0.26 ± 0.05 V from that of the stack with no layer, for an unknown cause. So the zero of these shifts is unsure by about that much, and those from the blank were mostly more negative than the measured ones.", "threshold_shift_of_all_cells_V": {"mean": -0.609, "standard_error": 0.068, "cells": 127, "mean_from_the_stack_with_no_layer": -0.345}, "r2SCAN": {"vacuum_step_hafnia_less_silica_eV": -1.157, "slab_gap_eV": 4.383, "highest_filled_state_shares": {"Si": 0.0, "O": 0.94, "Hf": 0.04, "La": 0.01, "B": 0.0}, "lowest_empty_state_shares": {"Si": 0.0, "O": 0.43, "Hf": 0.48, "La": 0.09, "B": 0.01}, "threshold_shift_V": -0.369, "largest_force_left_eV_per_angstrom": 0.088, "dopants": {"B": {"effective_coordination_number": 2.93, "oxygen_bond_angstrom": 1.367, "share_of_its_oxygens_on_Si": 0.33, "share_of_its_oxygens_on_Hf": 0.33}, "La": {"effective_coordination_number": 5.32, "oxygen_bond_angstrom": 2.409, "share_of_its_oxygens_on_Si": 0.41, "share_of_its_oxygens_on_Hf": 0.56}}, "Si_O_Si_bridges": 43, "oxygens_on_one_Si": 10, "O_O_bonds": 0}, "structure_from_the_learned_potentials": {"cell_angstrom": [10.5, 10.5, 30.0], "elements": "Si Si O O Si O Si O Si Si O O O O O O Si O O Si O O Si O O O O O Si O O O O Si O O Si Si O O Si O Si Si O O Si Si O O O O O O Si O O O O O O O Si O O Si O Si Si O O Si O O O Hf Hf O Hf Hf O Hf Hf O O O O O O Hf O O O O O O O O O Hf Hf O O O Hf Hf O O O Hf O O O O Hf O Hf O O Hf Hf O Hf Hf Hf Hf O O O O O Hf O Hf O O O O O Hf O O O Hf O O O O O La O B B O O La La O La La O O O La", "tags": "10101111000111100010000110110000000110011110001110101001110001100001000111221222111212212211122122212112111212222121112212112121112222112121112211111111111111111111", "positions_angstrom": [[3.232, 5.141, 11.961], [3.743, 7.962, 6.466], [8.977, 8.005, 13.56], [6.683, 7.696, 8.361], [0.141, 5.095, 11.175], [1.324, 7.97, 9.734], [6.238, 9.623, 12.253], [2.694, 5.602, 9.408], [7.82, 4.75, 7.519], [2.595, 2.684, 7.796], [5.491, 1.182, 6.633], [2.378, 0.508, 12.64], [3.303, 3.096, 15.379], [5.016, 10.444, 13.008], [5.956, 9.803, 10.662], [7.615, 5.301, 9.038], [2.109, 6.927, 8.776], [10.08, 1.79, 8.632], [6.3, 6.642, 10.812], [6.416, 6.373, 9.246], [4.412, 10.348, 8.595], [3.906, 3.559, 8.115], [4.159, 0.345, 7.058], [7.764, 10.078, 12.51], [6.048, 8.143, 12.883], [9.396, 4.462, 7.356], [7.993, 1.62, 14.927], [4.28, 1.258, 10.855], [6.806, 7.455, 6.75], [1.114, 6.364, 7.644], [6.284, 1.548, 9.129], [2.072, 2.208, 9.232], [2.573, 7.153, 5.614], [4.028, 4.717, 9.236], [5.128, 5.672, 8.583], [0.236, 3.836, 10.15], [10.183, 7.858, 9.841], [6.64, 1.864, 7.564], [7.368, 5.939, 6.494], [4.148, 2.206, 13.412], [0.774, 0.954, 12.634], [1.667, 5.431, 11.712], [9.176, 9.189, 12.531], [9.496, 8.738, 6.822], [3.752, 9.564, 6.166], [1.523, 3.654, 7.122], [7.097, 1.34, 16.22], [0.555, 2.308, 9.805], [4.097, 4.272, 10.822], [0.493, 5.216, 5.426], [9.726, 4.727, 12.414], [6.892, 3.44, 7.286], [0.433, 2.031, 13.763], [9.544, 8.254, 8.383], [1.056, 6.641, 6.052], [10.004, 6.319, 10.309], [9.556, 8.819, 10.979], [0.404, 1.384, 11.12], [3.296, 7.754, 8.031], [2.926, 1.389, 6.905], [8.011, 1.134, 7.166], [10.385, 10.158, 13.079], [3.905, 0.979, 12.386], [10.473, 7.84, 5.869], [5.292, 7.533, 6.134], [9.605, 1.288, 7.138], [10.063, 10.273, 6.756], [5.258, 0.486, 9.801], [0.107, 3.94, 6.418], [7.954, 8.522, 6.279], [10.096, 2.412, 6.03], [5.748, 6.612, 12.336], [3.279, 1.178, 18.492], [8.578, 5.862, 20.655], [1.886, 4.088, 22.757], [8.605, 0.587, 24.139], [6.995, 2.472, 18.885], [4.604, 7.592, 22.563], [3.358, 0.589, 24.148], [6.019, 2.338, 23.038], [5.942, 6.093, 16.612], [2.251, 9.771, 18.272], [1.93, 2.43, 19.389], [9.856, 4.091, 22.552], [8.538, 2.105, 20.237], [9.855, 0.59, 22.556], [4.654, 2.342, 24.515], [5.566, 9.392, 20.975], [4.604, 0.593, 22.56], [0.772, 5.839, 23.038], [0.492, 2.271, 20.933], [8.106, 1.293, 17.519], [0.496, 3.985, 19.052], [9.853, 7.59, 22.553], [1.885, 7.591, 22.758], [5.957, 0.607, 18.952], [9.903, 2.342, 24.512], [7.463, 9.34, 24.562], [7.462, 5.835, 24.567], [5.93, 9.389, 17.959], [6.019, 9.339, 23.04], [4.073, 9.454, 17.311], [5.292, 7.725, 18.927], [2.212, 2.339, 24.574], [9.844, 7.423, 20.426], [9.899, 0.469, 20.391], [5.803, 5.756, 20.922], [2.213, 9.34, 24.573], [0.368, 9.262, 20.956], [3.357, 7.589, 24.15], [7.134, 0.589, 22.747], [4.604, 4.096, 22.563], [1.884, 0.589, 22.76], [2.34, 7.799, 18.876], [0.772, 2.339, 23.042], [3.051, 4.119, 18.866], [10.196, 4.807, 17.184], [5.677, 4.095, 18.785], [9.904, 9.335, 24.513], [8.608, 7.585, 24.139], [9.507, 4.007, 20.418], [7.461, 2.336, 24.561], [4.538, 0.709, 20.46], [4.098, 7.888, 20.492], [0.771, 9.338, 23.041], [1.768, 5.882, 19.087], [7.135, 4.089, 22.748], [8.872, 9.196, 19.405], [10.209, 6.588, 18.617], [5.846, 2.44, 20.791], [7.131, 7.587, 22.755], [3.357, 4.089, 24.149], [9.903, 5.836, 24.51], [8.607, 4.086, 24.137], [8.404, 4.094, 18.596], [8.968, 5.478, 15.77], [4.654, 5.84, 24.524], [10.292, 3.095, 16.244], [2.211, 5.84, 24.569], [4.482, 4.237, 20.479], [3.266, 2.391, 20.828], [0.666, 5.913, 20.911], [4.656, 9.342, 24.519], [6.017, 5.837, 23.046], [6.47, 5.685, 13.41], [1.884, 0.027, 16.39], [3.248, 4.399, 13.41], [4.117, 6.477, 12.209], [1.606, 5.438, 17.086], [7.506, 7.105, 15.043], [6.277, 10.394, 16.128], [3.506, 3.252, 14.056], [8.86, 8.958, 17.992], [3.306, 5.981, 20.501], [7.676, 8.322, 17.542], [3.947, 0.829, 15.857], [4.306, 4.674, 16.802], [0.726, 0.698, 18.9], [7.011, 6.101, 18.825], [9.074, 3.639, 14.169], [5.958, 2.432, 16.68], [9.844, 9.301, 17.182], [3.155, 9.724, 20.214], [10.241, 0.775, 15.95]]}, "structure_after_r2SCAN": {"cell_angstrom": [10.5, 10.5, 30.0], "elements": "Si Si O O Si O Si O Si Si O O O O O O Si O O Si O O Si O O O O O Si O O O O Si O O Si Si O O Si O Si Si O O Si Si O O O O O O Si O O O O O O O Si O O Si O Si Si O O Si O O O Hf Hf O Hf Hf O Hf Hf O O O O O O Hf O O O O O O O O O Hf Hf O O O Hf Hf O O O Hf O O O O Hf O Hf O O Hf Hf O Hf Hf Hf Hf O O O O O Hf O Hf O O O O O Hf O O O Hf O O O O O La O B B O O La La O La La O O O La", "tags": "10101111000111100010000110110000000110011110001110101001110001100001000111221222111212212211122122212112111212222121112212112121112222112121112211111111111111111111", "positions_angstrom": [[3.222, 5.152, 11.966], [3.743, 7.962, 6.466], [9.048, 7.966, 13.45], [6.683, 7.696, 8.361], [0.137, 5.104, 11.14], [1.339, 7.988, 9.722], [6.266, 9.646, 12.244], [2.691, 5.599, 9.398], [7.82, 4.75, 7.519], [2.595, 2.684, 7.796], [5.491, 1.182, 6.633], [2.416, 0.42, 12.57], [3.386, 3.055, 15.36], [5.078, 10.514, 13.012], [5.97, 9.802, 10.657], [7.615, 5.301, 9.038], [2.109, 6.927, 8.776], [10.08, 1.79, 8.632], [6.3, 6.652, 10.81], [6.416, 6.373, 9.246], [4.412, 10.348, 8.595], [3.906, 3.559, 8.115], [4.159, 0.345, 7.058], [7.794, 10.08, 12.502], [6.026, 8.175, 12.868], [9.396, 4.462, 7.356], [8.248, 1.609, 14.87], [4.291, 1.257, 10.823], [6.806, 7.455, 6.75], [1.114, 6.364, 7.644], [6.284, 1.548, 9.129], [2.072, 2.208, 9.232], [2.573, 7.153, 5.614], [4.028, 4.717, 9.236], [5.128, 5.672, 8.583], [0.233, 3.849, 10.113], [10.202, 7.88, 9.83], [6.64, 1.864, 7.564], [7.368, 5.939, 6.494], [4.084, 2.247, 13.306], [0.837, 0.935, 12.607], [1.656, 5.42, 11.703], [9.216, 9.207, 12.493], [9.496, 8.738, 6.822], [3.752, 9.564, 6.166], [1.523, 3.654, 7.122], [7.312, 1.357, 16.142], [0.557, 2.318, 9.798], [4.086, 4.275, 10.828], [0.493, 5.216, 5.426], [9.688, 4.742, 12.35], [6.892, 3.44, 7.286], [0.611, 2.039, 13.74], [9.544, 8.254, 8.383], [1.056, 6.641, 6.052], [10.019, 6.344, 10.288], [9.582, 8.878, 10.934], [0.423, 1.402, 11.116], [3.296, 7.754, 8.031], [2.926, 1.389, 6.905], [8.011, 1.134, 7.166], [10.409, 10.177, 13.06], [3.912, 0.974, 12.345], [10.473, 7.84, 5.869], [5.292, 7.533, 6.134], [9.605, 1.288, 7.138], [10.063, 10.273, 6.756], [5.269, 0.478, 9.792], [0.107, 3.94, 6.418], [7.954, 8.522, 6.279], [10.096, 2.412, 6.03], [5.73, 6.639, 12.329], [3.491, 1.263, 18.476], [8.787, 5.967, 20.572], [2.088, 4.194, 22.667], [8.807, 0.693, 24.049], [7.213, 2.546, 18.833], [4.806, 7.699, 22.474], [3.561, 0.696, 24.059], [6.222, 2.445, 22.949], [6.089, 6.139, 16.554], [2.492, 9.873, 18.205], [2.14, 2.536, 19.324], [10.058, 4.198, 22.463], [8.74, 2.199, 20.172], [10.057, 0.696, 22.467], [4.857, 2.449, 24.425], [5.786, 9.502, 20.869], [4.806, 0.699, 22.471], [0.974, 5.946, 22.949], [0.697, 2.365, 20.842], [8.297, 1.357, 17.461], [0.71, 4.1, 18.982], [10.056, 7.697, 22.464], [2.087, 7.698, 22.669], [6.158, 0.718, 18.876], [10.105, 2.448, 24.423], [7.665, 9.446, 24.473], [7.664, 5.941, 24.478], [6.187, 9.47, 17.945], [6.222, 9.446, 22.951], [4.328, 9.558, 17.297], [5.522, 7.812, 18.869], [2.414, 2.446, 24.484], [10.043, 7.524, 20.342], [10.103, 0.572, 20.294], [6.014, 5.832, 20.828], [2.415, 9.446, 24.484], [0.568, 9.374, 20.86], [3.559, 7.696, 24.061], [7.336, 0.695, 22.657], [4.807, 4.203, 22.473], [2.086, 0.696, 22.671], [2.577, 7.898, 18.808], [0.974, 2.445, 22.952], [3.259, 4.211, 18.789], [10.41, 4.926, 17.117], [5.872, 4.131, 18.674], [10.106, 9.442, 24.423], [8.81, 7.692, 24.05], [9.717, 4.115, 20.336], [7.663, 2.443, 24.472], [4.725, 0.81, 20.374], [4.305, 7.98, 20.407], [0.973, 9.445, 22.952], [1.99, 5.989, 19.009], [7.337, 4.196, 22.659], [9.052, 9.302, 19.32], [10.415, 6.684, 18.537], [6.054, 2.538, 20.718], [7.333, 7.694, 22.665], [3.559, 4.195, 24.06], [10.105, 5.943, 24.42], [8.81, 4.193, 24.048], [8.623, 4.174, 18.528], [9.127, 5.534, 15.72], [4.856, 5.946, 24.435], [10.507, 3.197, 16.223], [2.413, 5.946, 24.48], [4.697, 4.328, 20.388], [3.464, 2.503, 20.77], [0.876, 6.032, 20.825], [4.858, 9.448, 24.43], [6.219, 5.943, 22.956], [6.44, 5.723, 13.417], [2.144, 0.08, 16.319], [3.233, 4.441, 13.44], [4.102, 6.498, 12.188], [1.837, 5.536, 17.004], [7.598, 7.131, 14.983], [6.53, 10.392, 16.067], [3.496, 3.263, 14.033], [9.08, 9.015, 17.917], [3.517, 6.07, 20.419], [7.907, 8.359, 17.47], [4.211, 0.797, 15.7], [4.446, 4.698, 16.688], [0.922, 0.811, 18.786], [7.203, 6.148, 18.723], [9.254, 3.661, 14.175], [6.137, 2.441, 16.488], [10.076, 9.355, 17.121], [3.355, 9.812, 20.174], [10.492, 0.858, 15.98]]}, "run_times": ["melt and quench of 2 cells with the learned potential PET-MAD, 64 runs (164 atoms): 2,073 to 5,187 s each on 4 vCPUs (AMD EPYC, Intel Xeon).", "r²SCAN relaxation, 127 runs (164 atoms): 141 to 1,256 s each on 16 vCPUs (AMD EPYC, Intel Xeon).", "HSE06 single point, 4 runs (164 atoms): 614 to 1,033 s each on 16 vCPUs (Intel Xeon)."]}